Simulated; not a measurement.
{"material": "amorphous SiO₂/largely crystalline HfO₂ with an oxide layer of 50% Ba and 50% V", "family": "dipole layers between amorphous silica and largely crystalline hafnia", "design": {"dopant": "Ba", "codopant": "V", "share": 50}, "added_cations_1e14_per_cm2": {"Ba": 3.63, "V": 3.63}, "method": "Learned potentials made this structure. NEP89 quenched the two films, and PET-MAD relaxed them, and then, with every mass set to 25 u, melted the middle of the stack at 5000 K, held it at 3200 K for 4.5 ps, cooled it to 1400 K in 9 ps and then to 100 K, and relaxed it. r²SCAN at 500 eV (PAW, Γ point, dipole correction) then relaxed it for up to 12 steps, towards 0.12 eV/Å. Atoms tagged 0 stayed where the potentials put them, and those tagged 2 moved as one body. The undoped stacks' and crystalline oxides' values were calculated beforehand in the DFT code, with the same PAW files. A threshold shift is the vacuum step of a blank, which is the same stack with a layer of HfO₂, less this stack's.", "check_against_measurements": "This method missed its check: for six elements, differences between mean shifts were 0.32 V off, where 0.25 was allowed and predicting no change gives 0.44. That supports a large change's direction, and not its size. The other quantities are unchecked. No measured shift was compared for Ba. No measured shift was compared for V.", "limits": "There is no silicon channel, gate metal or fixed charge, and the layer was put at the interface by hand. The potentials have no explicit long-range electrostatics. PET-MAD's energies favour large dipoles more than r²SCAN's do, so it probably exaggerates differences between layers. The slab's free faces can set its gap. The melt's height is fixed by an assumed volume for each oxide, which the added thickness mostly repeats.", "note": "This is one small glass. Its step scatters from glass to glass by 0.6 to 1.2 V, depending on the layer, so only the mean of many is a prediction. A state's shares are as the DFT code divides it among the atoms, and another division would give other shares.", "zero_of_the_shifts": "The blank only adds HfO₂ to HfO₂, which should shift nothing, yet its vacuum step lies 0.26 ± 0.05 V from that of the stack with no layer, for an unknown cause. So the zero of these shifts is unsure by about that much, and those from the blank were mostly more negative than the measured ones.", "threshold_shift_of_all_cells_V": {"mean": -0.621, "standard_error": 0.083, "cells": 127, "mean_from_the_stack_with_no_layer": -0.362}, "r2SCAN": {"vacuum_step_hafnia_less_silica_eV": -1.738, "slab_gap_eV": 1.803, "highest_filled_state_shares": {"O": 0.93, "Si": 0.04, "Hf": 0.0, "V": 0.0, "Ba": 0.02}, "lowest_empty_state_shares": {"O": 0.27, "Si": 0.01, "Hf": 0.01, "V": 0.71, "Ba": 0.0}, "threshold_shift_V": 0.238, "largest_force_left_eV_per_angstrom": 0.118, "dopants": {"Ba": {"effective_coordination_number": 5.91, "oxygen_bond_angstrom": 2.726, "share_of_its_oxygens_on_Si": 0.33, "share_of_its_oxygens_on_Hf": 0.39}, "V": {"effective_coordination_number": 3.95, "oxygen_bond_angstrom": 1.728, "share_of_its_oxygens_on_Si": 0.12, "share_of_its_oxygens_on_Hf": 0.59}}, "Si_O_Si_bridges": 45, "oxygens_on_one_Si": 6, "O_O_bonds": 0}, "structure_from_the_learned_potentials": {"cell_angstrom": [10.5, 10.5, 30.0], "elements": "O Si O O O O Si O O O Si O O O Si O O Si O Si O Si O O O Si O Si Si O Si Si O O O O Si O O O O O Si O O O O O Si Si Si Si O O O O O O O O Si O O Si Si Si O O Si O Si O O Hf O Hf Hf Hf Hf O Hf O Hf Hf O O Hf O Hf O Hf O Hf O O Hf O O O Hf O Hf O O O O O O O O O O Hf O O O O O O O O O O O Hf Hf Hf O Hf O O Hf O O O O Hf O Hf O Hf O O O V O V Ba O O O O V O Ba Ba O O O O Ba O O V O O", "tags": "0101000010011010010001010111010000100011110111101101010110111110100100111122112212211212121122221111122122211221212221111222122111121211122221211111111111111111111111", "positions_angstrom": [[2.121, 7.28, 5.287], [6.465, 8.744, 9.986], [10.264, 1.556, 8.022], [3.6, 4.84, 13.571], [2.691, 8.242, 7.776], [8.355, 8.876, 6.841], [4.831, 10.38, 6.17], [0.05, 10.174, 6.061], [5.516, 2.186, 11.533], [6.27, 8.581, 8.409], [0.687, 0.964, 6.798], [2.178, 6.805, 12.376], [1.525, 2.516, 9.858], [10.127, 7.461, 5.658], [7.767, 9.838, 13.637], [0.096, 8.623, 8.073], [5.405, 4.219, 6.436], [5.27, 6.01, 10.218], [1.073, 3.748, 7.626], [0.381, 2.865, 8.781], [3.674, 9.359, 5.592], [9.026, 2.932, 11.114], [3.021, 3.514, 5.763], [8.01, 8.349, 10.344], [0.8, 4.905, 5.303], [2.949, 5.32, 12.21], [6.756, 5.752, 13.616], [7.009, 7.065, 14.593], [0.868, 6.426, 5.87], [1.811, 7.209, 9.838], [1.425, 3.586, 6.051], [3.498, 0.993, 8.393], [4.831, 1.484, 5.696], [4.603, 10.494, 7.763], [6.245, 10.228, 10.56], [6.742, 6.724, 6.679], [9.913, 8.779, 6.611], [4.023, 2.496, 7.995], [3.427, 0.578, 9.962], [10.345, 2.442, 11.949], [6.981, 0.571, 12.976], [8.353, 4.023, 12.144], [6.857, 8.356, 6.923], [5.406, 7.622, 10.531], [1.008, 7.413, 20.156], [9.642, 3.498, 9.684], [3.935, 5.466, 10.927], [1.055, 6.288, 7.489], [1.602, 7.864, 11.285], [7.534, 5.426, 12.204], [1.317, 7.613, 8.379], [8.974, 8.081, 11.601], [0.813, 2.128, 5.648], [8.944, 9.313, 12.661], [2.126, 0.716, 7.54], [2.133, 9.378, 11.497], [1.793, 4.211, 11.837], [6.137, 9.443, 5.927], [8.042, 1.692, 10.837], [0.016, 8.012, 11.284], [3.14, 0.222, 11.528], [2.24, 1.515, 12.133], [4.059, 10.456, 12.78], [5.452, 5.758, 7.05], [6.616, 1.085, 11.414], [3.242, 7.932, 6.258], [4.287, 6.706, 6.443], [6.571, 5.363, 10.931], [4.372, 2.923, 6.452], [5.309, 5.519, 8.656], [1.377, 2.705, 11.466], [8.608, 6.628, 12.175], [9.568, 4.248, 19.064], [7.814, 5.51, 19.273], [2.54, 3.312, 22.692], [4.291, 4.726, 23.178], [4.447, 5.665, 19.202], [9.643, 3.016, 20.678], [4.29, 9.973, 23.192], [6.045, 5.838, 22.898], [5.78, 8.48, 20.62], [9.539, 3.308, 22.696], [0.79, 4.723, 23.178], [2.544, 8.762, 20.531], [8.036, 5.638, 17.336], [2.54, 0.586, 22.896], [9.756, 8.695, 20.513], [4.289, 8.599, 24.663], [9.202, 7.286, 16.994], [7.786, 3.35, 24.651], [4.27, 0.586, 18.53], [3.992, 7.279, 20.421], [9.541, 2.057, 24.28], [2.54, 8.56, 22.708], [4.287, 3.354, 24.649], [0.791, 9.971, 23.192], [6.145, 1.859, 18.75], [9.16, 7.053, 19.321], [0.837, 9.759, 21.15], [0.64, 5.682, 19.25], [4.68, 9.667, 16.86], [7.792, 4.724, 23.182], [0.79, 6.158, 24.709], [5.906, 9.842, 19.157], [4.291, 0.915, 24.708], [6.037, 3.313, 22.694], [6.038, 8.561, 22.708], [0.691, 4.546, 21.064], [7.762, 4.412, 21.055], [0.791, 0.913, 24.71], [0.793, 3.352, 24.649], [8.523, 10.454, 14.957], [2.541, 7.304, 24.287], [4.204, 1.92, 20.349], [7.796, 6.157, 24.712], [9.54, 0.58, 22.9], [6.042, 0.586, 22.898], [6.29, 6.789, 19.603], [2.538, 1.972, 18.388], [7.928, 1.818, 20.548], [9.541, 10.018, 19.122], [9.542, 5.836, 22.894], [9.538, 8.557, 22.707], [4.29, 6.159, 24.707], [6.003, 2.967, 20.574], [7.789, 9.971, 23.194], [6.041, 2.061, 24.279], [3.252, 8.004, 15.318], [2.49, 3.062, 20.394], [8.043, 9.075, 17.284], [0.804, 2.038, 20.484], [2.541, 2.062, 24.278], [4.283, 9.741, 21.165], [2.539, 5.838, 22.893], [6.506, 3.375, 16.034], [2.857, 9.772, 18.906], [7.69, 0.34, 19.156], [7.791, 0.912, 24.713], [9.542, 7.304, 24.287], [0.791, 8.599, 24.663], [6.042, 7.307, 24.289], [4.416, 4.435, 20.951], [7.786, 8.598, 24.665], [3.947, 7.048, 17.71], [4.496, 8.065, 16.426], [8.408, 1.157, 17.427], [5.539, 3.126, 17.343], [1.79, 9.914, 14.403], [0.388, 6.249, 17.325], [8.53, 6.983, 15.145], [5.874, 7.117, 15.756], [2.528, 1.65, 15.479], [9.152, 10.224, 16.596], [6.83, 8.54, 13.884], [9.023, 3.514, 16.128], [2.562, 5.474, 15.793], [4.358, 4.396, 17.38], [6.129, 4.27, 18.992], [2.47, 4.815, 19.189], [1.023, 3.54, 16.661], [4.731, 2.331, 13.861], [4.653, 1.773, 16.84], [7.757, 9.393, 20.946], [1.612, 1.983, 16.841], [10.35, 8.953, 16.341], [0.268, 0.934, 16.597]]}, "structure_after_r2SCAN": {"cell_angstrom": [10.5, 10.5, 30.0], "elements": "O Si O O O O Si O O O Si O O O Si O O Si O Si O Si O O O Si O Si Si O Si Si O O O O Si O O O O O Si O O O O O Si Si Si Si O O O O O O O O Si O O Si Si Si O O Si O Si O O Hf O Hf Hf Hf Hf O Hf O Hf Hf O O Hf O Hf O Hf O Hf O O Hf O O O Hf O Hf O O O O O O O O O O Hf O O O O O O O O O O O Hf Hf Hf O Hf O O Hf O O O O Hf O Hf O Hf O O O V O V Ba O O O O V O Ba Ba O O O O Ba O O V O O", "tags": "0101000010011010010001010111010000100011110111101101010110111110100100111122112212211212121122221111122122211221212221111222122111121211122221211111111111111111111111", "positions_angstrom": [[2.121, 7.28, 5.287], [6.553, 8.634, 9.978], [10.264, 1.556, 8.022], [3.584, 4.742, 13.538], [2.691, 8.242, 7.776], [8.355, 8.876, 6.841], [4.831, 10.38, 6.17], [0.05, 10.174, 6.061], [5.609, 2.065, 11.499], [6.27, 8.581, 8.409], [0.687, 0.964, 6.798], [2.281, 6.82, 12.363], [1.537, 2.513, 9.845], [10.127, 7.461, 5.658], [7.644, 9.626, 13.691], [0.096, 8.623, 8.073], [5.405, 4.219, 6.436], [5.309, 5.927, 10.22], [1.073, 3.748, 7.626], [0.381, 2.865, 8.781], [3.674, 9.359, 5.592], [9.07, 2.809, 11.142], [3.021, 3.514, 5.763], [8.106, 8.195, 10.252], [0.8, 4.905, 5.303], [2.964, 5.308, 12.197], [6.673, 5.571, 13.521], [6.934, 6.808, 14.58], [0.868, 6.426, 5.87], [1.754, 7.225, 9.855], [1.425, 3.586, 6.051], [3.498, 0.993, 8.393], [4.831, 1.484, 5.696], [4.603, 10.494, 7.763], [6.343, 10.082, 10.627], [6.742, 6.724, 6.679], [9.913, 8.779, 6.611], [4.023, 2.496, 7.995], [3.438, 0.556, 9.958], [10.418, 2.392, 11.967], [6.927, 0.43, 13.068], [8.344, 3.866, 12.165], [6.857, 8.356, 6.923], [5.517, 7.516, 10.566], [0.807, 6.572, 20.053], [9.631, 3.432, 9.717], [3.962, 5.415, 10.924], [1.055, 6.288, 7.489], [1.61, 7.863, 11.316], [7.522, 5.264, 12.155], [1.317, 7.613, 8.379], [8.965, 7.934, 11.591], [0.813, 2.128, 5.648], [8.75, 9.132, 12.645], [2.126, 0.716, 7.54], [2.107, 9.391, 11.498], [1.763, 4.248, 11.803], [6.137, 9.443, 5.927], [8.15, 1.507, 10.942], [0.036, 7.93, 11.479], [3.131, 0.21, 11.518], [2.359, 1.579, 12.11], [4.055, 10.393, 12.77], [5.452, 5.758, 7.05], [6.691, 0.938, 11.469], [3.242, 7.932, 6.258], [4.287, 6.706, 6.443], [6.589, 5.18, 10.864], [4.372, 2.923, 6.452], [5.309, 5.519, 8.656], [1.424, 2.716, 11.449], [8.582, 6.47, 12.125], [9.335, 3.496, 18.997], [7.622, 4.728, 19.128], [2.354, 2.459, 22.62], [4.104, 3.873, 23.106], [4.268, 4.874, 19.138], [9.452, 2.226, 20.586], [4.103, 9.12, 23.119], [5.858, 4.985, 22.826], [5.594, 7.68, 20.539], [9.352, 2.455, 22.624], [0.603, 3.87, 23.106], [2.339, 7.93, 20.45], [7.925, 5.007, 17.201], [2.353, -0.267, 22.823], [9.577, 7.844, 20.48], [4.102, 7.746, 24.591], [9.036, 6.728, 17.023], [7.6, 2.497, 24.578], [4.069, -0.191, 18.522], [3.804, 6.478, 20.323], [9.354, 1.204, 24.208], [2.353, 7.707, 22.636], [4.1, 2.501, 24.577], [0.605, 9.118, 23.119], [5.963, 1.056, 18.665], [8.915, 6.302, 19.25], [0.655, 8.92, 21.087], [0.466, 4.844, 19.081], [4.246, 8.99, 16.755], [7.606, 3.871, 23.109], [0.603, 5.305, 24.637], [5.713, 9.024, 19.046], [4.104, 0.062, 24.636], [5.851, 2.46, 22.622], [5.851, 7.708, 22.636], [0.496, 3.736, 20.976], [7.562, 3.627, 20.968], [0.604, 0.06, 24.638], [0.606, 2.499, 24.576], [8.43, 10.17, 15.027], [2.354, 6.452, 24.215], [4.042, 1.13, 20.324], [7.609, 5.304, 24.639], [9.353, -0.272, 22.828], [5.856, -0.267, 22.825], [6.099, 5.989, 19.536], [2.414, 1.299, 18.377], [7.734, 1.016, 20.502], [9.364, 9.155, 19.095], [9.355, 4.983, 22.821], [9.352, 7.704, 22.634], [4.104, 5.306, 24.635], [5.852, 2.174, 20.501], [7.602, 9.118, 23.121], [5.854, 1.208, 24.206], [3.151, 7.22, 15.2], [2.308, 2.286, 20.365], [7.858, 8.6, 17.19], [0.619, 1.251, 20.406], [2.354, 1.209, 24.205], [4.091, 8.917, 21.085], [2.352, 4.985, 22.821], [6.351, 2.606, 16.02], [2.632, 9.032, 18.876], [7.527, -0.481, 19.1], [7.604, 0.059, 24.641], [9.355, 6.451, 24.215], [0.604, 7.746, 24.591], [5.856, 6.454, 24.217], [4.26, 3.638, 20.886], [7.599, 7.745, 24.592], [3.768, 6.252, 17.613], [4.294, 7.346, 16.387], [8.507, 0.591, 17.62], [5.324, 2.331, 17.288], [2.358, 9.619, 14.61], [0.242, 5.739, 17.271], [8.439, 6.661, 15.131], [5.83, 6.705, 15.771], [2.361, 1.851, 15.467], [9.088, 9.692, 16.612], [6.707, 8.328, 13.981], [8.855, 2.732, 16.047], [2.278, 4.771, 15.728], [4.15, 3.606, 17.284], [5.954, 3.469, 18.876], [2.32, 4.07, 19.179], [0.71, 3.101, 17.142], [4.72, 2.338, 13.74], [4.432, 0.976, 16.774], [7.551, 8.599, 20.884], [1.485, 1.625, 16.888], [10.247, 8.452, 16.416], [0.305, 0.476, 16.425]]}, "run_times": ["melt and quench of 2 cells with the learned potential PET-MAD, 64 runs (166 atoms): 2,913 to 5,235 s each on 4 vCPUs (AMD EPYC, Intel Xeon).", "r²SCAN relaxation, 128 runs (166 atoms): 122 to 1,188 s each on 16 vCPUs (AMD EPYC, Intel Xeon).", "HSE06 single point, 4 runs (166 atoms): 581 to 1,053 s each on 16 vCPUs (AMD EPYC)."]}